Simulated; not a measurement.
{"formula": "Pd5Zn2", "space_group": "C2/c", "property": "orbital make-up of the electronic states", "method": {"name": "r²SCAN, with Löwdin's projections of the states", "program": "our DFT code", "known_error": "In our tests on 61 crystals, our DFT code and VASP agreed within 0.05 eV on a centre and 1 point on a share nine times in ten, but another choice of orbitals often changes a share by 10 to 60% of itself, and typically moves a centre by 0.1 eV, or by 0.3 for an early metal's d and 0.7 for a metal's p."}, "notes": ["Our DFT code projects the states on free atoms' orbitals, made orthogonal by Löwdin's method, and our own script averages over energy, so counts and shares are approximate.", "A shell's centre is the mean energy of the middle 80% of its filled states, over all its element's atoms, and its marks are the means around their 10% and 90% points. Its count includes its share of the bonds, so a formally empty shell has one too.", "In our tests against measurement (in arXiv:1505.05245 and arXiv:2007.11150), r²SCAN put the d states of Zn and Cd 1.6 to 3.2 eV too high.", "Energies are from the Fermi level, and states are counted down to −12 eV, or −17 for Zn 3d. A shell may have gaps between its marks, so its centre is a mean and needn't be a level. Weight in a distant band can pull a mark far out, and the centre too.", "Densities of states are of both spins, and are converged to about 5%, except beside narrow peaks and in dips. Those at the Fermi level are averaged over about 0.1 eV, so beside a steep edge they take in its tail.", "The rest of the states lies in shells that aren't named, such as most elements' outer s, or in no orbital, as between the atoms. Most metals' empty p shells aren't projected on, so their neighbours' counts and shares take in part of that weight."], "values": {"filled_shells": {"Pd 4d": {"electrons_per_atom": 9.5, "centre_eV": -2.54, "lower_mark_eV": -4.5, "upper_mark_eV": -0.7}, "Zn 3d": {"electrons_per_atom": 10.0, "centre_eV": -7.01, "lower_mark_eV": -7.2, "upper_mark_eV": -6.3}}, "states_at_the_fermi_level_per_eV_per_atom": 0.38, "mean_states_per_eV_per_atom_in_ranges_from_the_fermi_level": {"−1.5 to 0 eV": 1.35, "−0.3 to 0 eV": 0.63, "0 to 0.3 eV": 0.3, "0 to 1.5 eV": 0.3}, "shares_at_the_fermi_level_percent": {"Pd 4d": 73, "the rest": 27}, "states_at_the_fermi_level_per_eV_per_atom_of_its_element": {"Pd 4d": 0.39, "Zn 3d": 0.005}}, "structure": {"cell": {"a": 12.317, "b": 4.593, "c": 7.195, "beta": 95.36}, "sites": [["Pd", "4e", 0, 0.2196, 0.25], ["Pd", "8f", 0.1323, 0.194, 0.9561], ["Pd", "8f", 0.2176, 0.3165, 0.3208], ["Zn", "8f", 0.0771, 0.3017, 0.6035]], "relaxed_in": "r²SCAN", "starting_structure": "a calculated one from the Alexandria database"}, "ground_state": {"method": "r²SCAN", "program": "our DFT code", "energy_above_hull_meV_per_atom": 35, "magnetic_order": "none"}, "notes_on_the_results": {"notes": ["Within 1.5 eV of the Fermi level the density of states, per eV and atom and averaged over about 0.1 eV, is highest (1.77) at −1.00 eV. Within 1.5 eV of the Fermi level it is lowest (0.27) at +0.30 eV."]}, "run_times": {"this_property": ["Our DFT code, r²SCAN single point with density of states (14 atoms, 320 k-points, 2,025-point k-mesh for the density of states): 72 s on 16 vCPUs (AMD EPYC)."]}}